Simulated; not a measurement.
{"formula": "Cs2K3NpO6", "space_group": "C2/m", "property": "refractive index and optical absorption", "method": {"name": "r²SCAN with spin–orbit coupling, by independent particles, with the shift that would give HSE06's gap without the coupling, and without excitons, local fields or phonons", "program": "dft", "known_error": "In our tests it missed 15 measured gaps of compounds of Tl, Pb or Bi by 0.4 eV on average, mostly too low, and eight refractive indices were 4% too high."}, "notes": ["Each transition is smeared by 0.1 eV, which limits how well an onset is placed.", "The remaining notes are on the crystal's structure and ground state.", "Where empty 5f levels set the gap, that in r²SCAN can be far narrower than a hybrid functional's, and we haven't tested it against measurement.", "With spin–orbit coupling a gap in r²SCAN is usually too narrow, so it needn't be nearer the real one than the gap without."], "caution": "Some of these results are doubtful; see the notes after them.", "structure": {"cell": {"a": 7.01, "b": 12.246, "c": 6.375, "beta": 112.76}, "sites": [["Cs", "4g", 0, 0.1693, 0], ["K", "2c", 0, 0, 0.5], ["K", "4h", 0, 0.3495, 0.5], ["Np", "2b", 0, 0.5, 0], ["O", "4i", 0.326, 0, 0.189], ["O", "8j", 0.1847, 0.3832, 0.209]], "relaxed_in": "r²SCAN", "starting_structure": "a calculated one from the Alexandria database"}, "values": {"refractive_index_at_long_wavelengths": 1.79, "electronic_permittivity": 3.2, "refractive_index_at_589_nm": 1.83, "refractive_index_at_589_nm_by_polarisation": {"at 25° from c": 1.83, "at 48° from a": 1.84, "along b": 1.84}, "birefringence_at_long_wavelengths": 0.01, "birefringence_at_589_nm": 0.013, "abbe_number": 23, "onset_of_direct_absorption_at_1_per_μm_eV": 3.42, "onset_above_band_gap_eV": 0.45, "onset_of_direct_absorption_at_10_per_μm_eV": 4.61, "direct_absorption_at_589_nm_per_μm": 0, "efficiency_of_an_ideal_solar_cell_0.5_μm_thick_by_direct_absorption_percent": 2.0}, "ground_state": {"method": "r²SCAN", "program": "dft", "energy_above_hull_meV_per_atom": 30, "magnetic_order": "none"}, "notes_on_the_results": {"notes": ["Every transition is moved up by 1.71 eV, which without the coupling would make the least direct gap 3.29 eV, as in HSE06. The coupling narrows r²SCAN's least direct gap by 0.31 eV, to 1.27 eV, which the shift makes 2.98 eV. It narrows r²SCAN's band gap by 0.32 eV, and the same change turns the 3.29 eV in HSE06 into 2.97 eV.", "Direct absorption that is under 1 per μm, but can still matter in a thick piece, begins at the least direct gap of 2.98 eV.", "The polarisations' onsets lie close together: their spread, from where one reaches 1 per μm to where all do, is 0.04 eV.", "Up to 10 eV, the mean ε₂, smoothed by 0.1 eV, has 6 peaks, of which the lowest in energy and the most prominent are 0.52 at 3.6 eV, 4.1 at 4.8 eV, 4.6 at 7.1 eV and 3.9 at 8.6 eV.", "Sunlight (AM1.5G) offers 2.0 mA/cm² above the band gap of 2.97 eV, of which a film 500 nm thick on a mirror, with no reflection at its front, absorbs 0.8. With only the radiative loss of a perfect absorber with that gap, a film's efficiency would be 2.0%. That is as uncertain as the absorption near the edge.", "Without the coupling, by the same functional and shift, absorption would reach 1 per μm at 4.26 eV, which is 0.97 eV above its band gap of 3.29 eV; the index at 589 nm would be 1.84; the Abbe number would be 24.2; a film's efficiency would be 0.3%.", "With an empty 5f shell, the real absorption can begin far under HSE06's gap. UO₃'s begins about 1 eV under it (Wei et al., Chem. Sci. 16, 6744, 2025), and uranyl salts absorb from 2.5 eV (Skrodzki et al., Sci. Rep. 8, 11629, 2018), though our HSE06 gives UO₂F₂ a gap of 5.0 eV. The shift exceeds the unshifted direct gap with the coupling, so the strength of the absorption near the edge is uncertain. r²SCAN misplaces the f levels of Np, so the transitions from or to them are unreliable."]}, "run_times": {"this_property": ["r²SCAN single point (12 atoms, 36 k-points): 13 s on 4 vCPUs (Intel Xeon).", "HSE06 single point with band energies (12 atoms, 36 k-points, bands at 6 k-points): 87 s on 16 vCPUs (Intel Xeon).", "r²SCAN+SOC single point with band energies (12 atoms, 36 k-points, with a search for the band edges over many further k-points): 2.9 min on 16 vCPUs (Intel Xeon).", "r²SCAN+SOC single point with independent-particle optics (12 atoms, 60 k-points, 1,620-point k-mesh for the optics, 122 empty bands): 22 min on 32 vCPUs (Intel Xeon).", "r²SCAN single point with independent-particle optics (12 atoms, 60 k-points, 1,620-point k-mesh for the optics, 61 empty bands): 2.9 min on 16 vCPUs (Intel Xeon).", "r²SCAN single point with independent-particle optics (12 atoms, 80 k-points, 61 empty bands, k·p interpolation between the k-points): 9.0 min on 4 vCPUs (Intel Xeon).", "Together these used 14 vCPU-hours."]}}